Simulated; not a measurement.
{"formula": "AuGaS2", "space_group": "Cc", "property": "point defect", "of": {"defect": "Au vacancy"}, "method": {"name": "r²SCAN supercell at one k-point, searched from several starting structures in PBEsol, corrected for its size, and set against HSE06's band edges", "program": "VASP 6.6.1, with our DFT code for the band edges and the permittivity, and pydefect 0.10.1 for the correction"}, "notes": ["Charges from +3 to −1 were calculated, in a supercell of 48 atoms whose images lie 10.6 Å apart. There, at one mean-value k-point, away from Γ, VASP relaxed 17 defect structures with PBEsol, and then, with r²SCAN, the best at each charge that the defect held. A relaxation stops, often at its first step in the second functional, once it is predicted to gain under 4 meV more in the first or 8 meV in the second, and that gain is counted. One that runs out of steps may have up to 50 meV left. The size correction (after Kumagai and Oba) uses a static permittivity of 8.5 to 10.8 by axis.", "The remaining notes are on the crystal's structure and ground state.", "The gap in r²SCAN is typically 20 to 30% too narrow, by our tests.", "With spin–orbit coupling a gap in r²SCAN is usually too narrow, so it needn't be nearer the real one than the gap without."], "caution": "Some of these results are doubtful; see the notes after them.", "structure": {"cell": {"a": 8.648, "b": 8.611, "c": 6.265, "beta": 131.18}, "sites": [["Au", "4a", 0, 0.0125, 0], ["Ga", "4a", 0.0865, 0.3797, 0.4597], ["S", "4a", 0.1691, 0.38, 0.1793], ["S", "4a", 0.2568, 0.1706, 0.7707]], "relaxed_in": "r²SCAN", "starting_structure": "a calculated one from the Alexandria database"}, "values": {"host_band_gap_eV": 2.15, "stable_charges": [0, -1], "transition_levels": [{"charges": "0/-1", "above_valence_band_eV": 0.07, "below_conduction_band_eV": 2.07, "kind": "shallow acceptor"}], "formation_energy_with_fermi_level_at_valence_band_top_eV": {"0": 0.8, "-1": 0.87}, "formation_energy_with_fermi_level_in_mid_gap_eV": -0.21, "growth_for_these_energies": {"favours_the_defect": "most", "chemical_potentials_from_elements_at_0_K_eV": {"Au": -0.08}, "in_equilibrium_with": ["the phases into which the crystal would decompose, in its place", "solid Au₂S from the Materials Project", "solid AuS from our own calculations"]}, "opposite_growth": {"chemical_potentials_from_elements_at_0_K_eV": {"Au": 0.0}, "in_equilibrium_with": ["the phases into which the crystal would decompose, in its place", "elemental Au"], "adds_to_formation_energy_eV": 0.08}}, "ground_state": {"method": "r²SCAN", "program": "our DFT code", "energy_above_hull_meV_per_atom": 34, "magnetic_order": "none"}, "notes_on_the_results": {"notes": ["Aligned by the mean electrostatic potential, HSE06's valence-band top lies 0.33 eV below r²SCAN's, and its conduction-band bottom 0.09 eV above r²SCAN's, whose gap is 1.72 eV with the supercell's settings. These values leave out spin–orbit coupling, which narrows the ground state's gap by 0.15 eV. Unless it is said below, a deep level stays put while those edges move, so its depth changes by that edge's shift.", "The level (0/−1) is shallow: no deeper state of its hole was found by a search that began in PBEsol, and a hydrogen-like model with a calculated band mass of 0.45 free-electron masses binds it by roughly 0.071 eV.", "At a charge of −1, its 2 nearest S (at first 2.31 to 2.35 Å away) move by up to 0.3 Å inwards.", "These energies put the crystal 34 meV per atom above its competing phases of other formulas, so it is taken as level with them, which narrows the chemical potentials' range or fixes them.", "At a charge of +3 at least one starting structure didn't settle, or rearranged the whole cell, and is left out.", "With the Fermi level at the valence-band top, the formation energy is 2.79 eV at a charge of +3, 2.36 eV at +2 and 2.21 eV at +1. By these runs those charges are never stable, and in a larger cell the defect may not keep them.", "With the Fermi level less than 1.28 eV below the conduction-band bottom its energy is below zero, so it would form until it had pushed the Fermi level back.", "The remaining notes are on the crystal's structure and ground state.", "Learned potentials relaxed some other structures of this formula and put them higher, and DFT didn't calculate them, so one may still be lower."], "on_the_method": {"known_error": "This sort of defect wasn't checked systematically, but donors' levels deeper than 0.1 eV were 0.4 eV from measured ones on average, and anion vacancies' 0.6 eV; formation energies were 0.5 eV off for Schottky and Frenkel pairs, nearly all in halides, and a like calculation of neutral oxygen vacancies was 0.8 eV off."}}, "run_times": {"this_property": ["Our DFT code, r²SCAN single point (8 atoms, 60 k-points): 22 s on 4 vCPUs (Intel Xeon).", "Our DFT code, HSE06 single point with band energies (8 atoms, 60 k-points, bands at 4 k-points): 75 s on 16 vCPUs (Intel Xeon).", "Our DFT code, r²SCAN single point with band energies (8 atoms, 5×5×5 k-mesh, bands at 4 k-points): 6 s on 4 vCPUs (AMD EPYC).", "Our DFT code, r²SCAN DFPT Γ-point phonons, permittivity and Born charges with their ground state (8 atoms, 100 k-points, further k-points of its own for the field's response): 90 s on 16 vCPUs (Intel Xeon).", "pydefect, finite-size charge corrections, 22 runs: 2 to 3 s each on 4 vCPUs, summing to 48 s.", "Its runs, timed or not, include those on the perfect crystal, and any on an element, but not those behind its hull of competing phases."]}}